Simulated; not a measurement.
{"formula": "MgBi3", "space_group": "Imm2", "property": "Bader charges", "method": {"name": "r²SCAN+rVV10, with Bader's analysis of the density", "program": "our DFT code", "known_error": "In our tests on over 100 crystals, our DFT code's and VASP's mean charges of an element differed by 0.01 e in the median, and by about 0.3 e at most, in perchlorates, where our DFT code's match a calculation with all the electrons."}, "notes": ["Sites are numbered by element in the order of the structure's list, and are given only where an element's atoms differ by 0.05 e or more.", "A Bader charge is not an oxidation state: in a salt it's usually smaller, and in an alloy it also counts how the atoms share the space.", "Our own script averages the atoms' charges, and gives any maximum of the density on a bond between two like atoms of a non-metal or metalloid to those atoms.", "Electrons between the atoms, as in an electride, count as an atom's unless the density has a maximum there.", "The values leave out spin–orbit coupling."], "structure": {"cell": {"a": 3.353, "b": 12.262, "c": 5.842}, "sites": [["Mg", "2a", 0, 0, 0], ["Bi", "2b", 0, 0.5, 0.0507], ["Bi", "4d", 0, 0.3076, 0.6921]], "relaxed_in": "r²SCAN+rVV10", "starting_structure": "a calculated one from the Alexandria database"}, "values": {"mean_charges_e": {"Mg": 1.48, "Bi": -0.49}, "charges_of_unlike_sites_e": {"Bi1": -0.53, "Bi2": -0.48}, "mean_basin_volumes_Å3": {"Mg": 8.2, "Bi": 37.3}}, "ground_state": {"method": "r²SCAN+rVV10", "program": "our DFT code", "energy_above_hull_meV_per_atom": 146, "magnetic_order": "none"}, "run_times": {"this_property": ["Our DFT code, r²SCAN+rVV10 single point with Bader charges (4 atoms, 1,728 k-points): 23 s on 16 vCPUs (Intel Xeon)."]}}